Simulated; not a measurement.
{"formula": "AgBiMo2O8", "space_group": "I-4", "property": "shifts of the vibrations at Γ with pressure", "method": {"name": "harmonic modes at Γ, from force constants by perturbation theory in r²SCAN, in cells with 2% less and more volume, with the shape and atoms relaxed", "program": "The DFT code, with our own scripts for the modes and their slopes", "known_error": "In our tests on 14 insulators without moments, half of 62 measured slopes, all under 10 cm⁻¹ per GPa, were met within 0.4, and nine in ten within 1.1."}, "notes": ["A Grüneisen parameter is −d ln ν/d ln V, and a slope is that times the frequency over the bulk modulus, both at zero pressure and 0 K.", "Under 50 cm⁻¹ neither a Grüneisen parameter nor a slope counts as a value, since a small error in the forces can change them much.", "In our tests, two codes' Grüneisen parameters differed by up to 0.15 for lines above 170 cm⁻¹, and mostly by up to 0.4 for those from 90 to 150, and none under 90 was compared. For a line near 90 cm⁻¹ that pressure softens fast, they were −5.9 and −4.4.", "Polar modes are taken at their transverse frequencies.", "The vibrations are calculated without spin–orbit coupling, which can shift them with such heavy atoms.", "The remaining notes are on the crystal's structure and ground state.", "r²SCAN puts Cu's and Ag's filled d levels too high, so such a compound's gap is typically 0.8 to 1.5 eV too narrow, and can close.", "With spin–orbit coupling a gap in r²SCAN is usually too narrow, so it needn't be nearer the real one than the gap without."], "caution": "Some of these results are doubtful; see the notes after them.", "structure": {"cell": {"a": 5.286, "c": 11.486}, "sites": [["Ag", "2a", 0, 0, 0], ["Bi", "2c", 0, 0.5, 0.25], ["Mo", "2b", 0, 0, 0.5], ["Mo", "2d", 0, 0.5, 0.75], ["O", "8g", 0.1443, 0.238, 0.4126], ["O", "8g", 0.1559, 0.7398, 0.8319]], "relaxed_in": "r²SCAN", "starting_structure": "a calculated one from the Open Quantum Materials Database"}, "values": {"highest_mode_slope_cm-1_per_GPa": 1.4, "highest_mode_gruneisen_parameter": 0.15, "least_gruneisen_parameter_of_modes_from_50_cm-1": -0.93, "modes": [{"frequency_cm-1": 44, "symmetry": "B", "allowed_in": "Raman and infrared", "gruneisen_parameter": null, "slope_cm-1_per_GPa": null, "kinetic_energy_and_motion": "Bi 50%, Mo 27%, O 23%"}, {"frequency_cm-1": 56, "symmetry": "E", "allowed_in": "Raman and infrared", "gruneisen_parameter": 15.2, "slope_cm-1_per_GPa": 9.5, "kinetic_energy_and_motion": "Bi 54%, O 19%"}, {"frequency_cm-1": 84, "symmetry": "B", "allowed_in": "Raman and infrared", "gruneisen_parameter": 0.1, "slope_cm-1_per_GPa": 0.1, "kinetic_energy_and_motion": "Mo 37%, Ag 35%, Bi 17%"}, {"frequency_cm-1": 92, "symmetry": "E", "allowed_in": "Raman and infrared", "gruneisen_parameter": 4.3, "slope_cm-1_per_GPa": 4.5, "kinetic_energy_and_motion": "Ag 62%, Mo 18%, O 17%"}, {"frequency_cm-1": 120, "symmetry": "B", "allowed_in": "Raman and infrared", "gruneisen_parameter": 3.0, "slope_cm-1_per_GPa": 4.0, "kinetic_energy_and_motion": "Ag 48%, Mo 38%"}, {"frequency_cm-1": 129, "symmetry": "E", "allowed_in": "Raman and infrared", "gruneisen_parameter": 0.0, "slope_cm-1_per_GPa": 0.0, "kinetic_energy_and_motion": "O 91%; turns MoO₄ groups"}, {"frequency_cm-1": 138, "symmetry": "E", "allowed_in": "Raman and infrared", "gruneisen_parameter": 2.2, "slope_cm-1_per_GPa": 3.4, "kinetic_energy_and_motion": "Mo 59%, O 34%; shifts MoO₄ groups"}, {"frequency_cm-1": 195, "symmetry": "A", "allowed_in": "Raman", "gruneisen_parameter": 1.46, "slope_cm-1_per_GPa": 3.2, "kinetic_energy_and_motion": "O 100%; turns MoO₄ groups"}, {"frequency_cm-1": 230, "symmetry": "B", "allowed_in": "Raman and infrared", "gruneisen_parameter": -0.93, "slope_cm-1_per_GPa": -2.4, "kinetic_energy_and_motion": "O 83%, Mo 17%; bends MoO₄ groups"}, {"frequency_cm-1": 231, "symmetry": "E", "allowed_in": "Raman and infrared", "gruneisen_parameter": 2.02, "slope_cm-1_per_GPa": 5.2, "kinetic_energy_and_motion": "O 88%; turns MoO₄ groups"}, {"frequency_cm-1": 244, "symmetry": "A", "allowed_in": "Raman", "gruneisen_parameter": 0.32, "slope_cm-1_per_GPa": 0.9, "kinetic_energy_and_motion": "O 100%; turns MoO₄ groups"}, {"frequency_cm-1": 293, "symmetry": "E", "allowed_in": "Raman and infrared", "gruneisen_parameter": 0.6, "slope_cm-1_per_GPa": 1.9, "kinetic_energy_and_motion": "O 83%, Mo 17%; bends MoO₄ groups"}, {"frequency_cm-1": 310, "symmetry": "B", "allowed_in": "Raman and infrared", "gruneisen_parameter": 0.88, "slope_cm-1_per_GPa": 3.0, "kinetic_energy_and_motion": "O 100%; bends MoO₄ groups"}, {"frequency_cm-1": 315, "symmetry": "A", "allowed_in": "Raman", "gruneisen_parameter": 0.54, "slope_cm-1_per_GPa": 1.9, "kinetic_energy_and_motion": "O 100%; bends MoO₄ groups"}, {"frequency_cm-1": 371, "symmetry": "B", "allowed_in": "Raman and infrared", "gruneisen_parameter": 0.81, "slope_cm-1_per_GPa": 3.4, "kinetic_energy_and_motion": "O 96%; bends MoO₄ groups"}, {"frequency_cm-1": 382, "symmetry": "E", "allowed_in": "Raman and infrared", "gruneisen_parameter": 0.77, "slope_cm-1_per_GPa": 3.3, "kinetic_energy_and_motion": "O 94%; bends MoO₄ groups"}, {"frequency_cm-1": 399, "symmetry": "B", "allowed_in": "Raman and infrared", "gruneisen_parameter": 0.67, "slope_cm-1_per_GPa": 3.0, "kinetic_energy_and_motion": "O 96%; bends MoO₄ groups"}, {"frequency_cm-1": 413, "symmetry": "A", "allowed_in": "Raman", "gruneisen_parameter": 1.19, "slope_cm-1_per_GPa": 5.5, "kinetic_energy_and_motion": "O 100%; bends MoO₄ groups"}, {"frequency_cm-1": 726, "symmetry": "E", "allowed_in": "Raman and infrared", "gruneisen_parameter": 0.27, "slope_cm-1_per_GPa": 2.2, "kinetic_energy_and_motion": "O 75%, Mo 25%; stretches Mo–O antisymmetrically"}, {"frequency_cm-1": 734, "symmetry": "B", "allowed_in": "Raman and infrared", "gruneisen_parameter": 0.28, "slope_cm-1_per_GPa": 2.3, "kinetic_energy_and_motion": "O 79%, Mo 20%; stretches Mo–O antisymmetrically"}, {"frequency_cm-1": 761, "symmetry": "E", "allowed_in": "Raman and infrared", "gruneisen_parameter": 0.37, "slope_cm-1_per_GPa": 3.1, "kinetic_energy_and_motion": "O 78%, Mo 22%; stretches Mo–O antisymmetrically"}, {"frequency_cm-1": 784, "symmetry": "B", "allowed_in": "Raman and infrared", "gruneisen_parameter": 0.22, "slope_cm-1_per_GPa": 2.0, "kinetic_energy_and_motion": "O 77%, Mo 22%; stretches Mo–O antisymmetrically"}, {"frequency_cm-1": 864, "symmetry": "A", "allowed_in": "Raman", "gruneisen_parameter": 0.12, "slope_cm-1_per_GPa": 1.2, "kinetic_energy_and_motion": "O 100%; stretches Mo–O symmetrically"}, {"frequency_cm-1": 870, "symmetry": "A", "allowed_in": "Raman", "gruneisen_parameter": 0.15, "slope_cm-1_per_GPa": 1.4, "kinetic_energy_and_motion": "O 100%; stretches Mo–O symmetrically"}], "bulk_modulus_GPa": 89, "percent_change_of_axes_for_1_percent_of_volume": {"a": 0.28, "c": 0.44}}, "ground_state": {"method": "r²SCAN", "program": "dft", "energy_above_hull_meV_per_atom": 0, "magnetic_order": "none"}, "notes_on_the_results": {"notes": ["The line at 44 cm⁻¹ would turn imaginary within the range of volume, so its slope holds only close to the relaxed crystal.", "A separate calculation of its harmonic spectrum, by frozen waves, found no imaginary mode at its own wavevectors."]}, "run_times": {"this_property": ["r²SCAN relaxation in a fixed cell, 5 runs (12 atoms, 245 k-points): from 8 s (1 step) to 21 s (4 steps) on 16 vCPUs (AMD EPYC), summing to 59 s.", "r²SCAN DFPT Γ-point phonons with their ground state, 3 runs (12 atoms, 5×5×5 k-mesh): 23 to 33 s each on 16 vCPUs, summing to 82 s.", "Together these used 38 vCPU-minutes."]}}